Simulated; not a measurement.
{"formula": "V2O5", "space_group": "Pmmn", "property": "point defect", "of": {"defect": "interstitial V"}, "method": {"name": "HSE06 supercell at one k-point, with the atoms held where r²SCAN+rVV10 left them after a search in PBEsol, and corrected for its size", "program": "VASP 6.6.1, with our DFT code for the band gap and the permittivities, and pydefect 0.10.1 for the correction", "known_error": "This sort of defect wasn't checked systematically, but donors' levels deeper than 0.1 eV were 0.3 eV from measured ones on average, and anion vacancies' 0.5 eV."}, "notes": ["Charges from +5 to +1 were calculated, in a supercell of 112 atoms whose images lie 11.0 Å apart. There, at one mean-value k-point, away from Γ, VASP relaxed 24 defect structures with PBEsol, and then, with r²SCAN+rVV10, the best at each charge that the defect held. A relaxation stops, often at its first step in the second functional, once it is predicted to gain under 4 meV more in the first or 8 meV in the second, and that gain is counted. One that runs out of steps may have up to 50 meV left. The size correction (after Kumagai and Oba) uses a static permittivity of 5 to 27 by axis.", "Only its likeliest places were calculated, so a lower one may have been missed. Only the nearest neighbours are listed, so longer bonds may be left out.", "In such a compound of V, HSE06's gap may be too wide as well as too narrow, and the levels' depths err with it.", "The remaining notes are on the crystal's structure and ground state.", "A real form can lie above another if it is made at high pressure or temperature. DFT can also misrank two forms, as r²SCAN puts rutile above anatase, and hcp Co above bcc.", "In our tests on thirteen oxides of pentavalent V, the gap in r²SCAN was from 13% narrower than the measured one to 30% wider, and more often wider."], "caution": "Some of these results are doubtful; see the notes after them.", "values": {"host_band_gap_eV": 3.26, "stable_charges": [5, 4, 3, 2, 1, 0], "further_charges_may_be_stable": true, "transition_levels": [{"charges": "+5/+4", "above_valence_band_eV": 0.23, "below_conduction_band_eV": 3.03}, {"charges": "+4/+3", "above_valence_band_eV": 0.94, "below_conduction_band_eV": 2.32}, {"charges": "+3/+2", "above_valence_band_eV": 2.26, "below_conduction_band_eV": 1.01}, {"charges": "+2/+1", "above_valence_band_eV": 2.58, "below_conduction_band_eV": 0.68}, {"charges": "+1/0", "above_valence_band_eV": null, "below_conduction_band_eV": null}]}, "structure": {"origin_choice": 2, "cell": {"a": 3.535, "b": 11.564, "c": 4.222}, "sites": [["V", "4e", 0.25, 0.1018, 0.1118], ["O", "2a", 0.25, 0.25, 1.0064], ["O", "4e", 0.25, 0.1032, 0.4852], ["O", "4e", 0.25, 0.5687, 0.9962]], "relaxed_in": "r²SCAN+rVV10", "starting_structure": "a measured one from the Crystallography Open Database"}, "ground_state": {"method": "r²SCAN+rVV10", "program": "our DFT code", "energy_above_hull_meV_per_atom": 13, "magnetic_order": "none"}, "notes_on_the_results": {"notes": ["VASP then ran HSE06 on five of the defect's structures and on the perfect cell, with the atoms held. Those are the states that were stable in r²SCAN or might become so, and the hybrid hasn't tested any other charge. The valence-band top is the perfect cell's highest level, moved by r²SCAN's step from its k-point to the true top, and the gap of 3.3 eV is HSE06's by our DFT code.", "As the Fermi level rises through the gap, the defect's charge goes from +5 to +4, then +3, then +2, then +1, then 0. (+5/+4) lies 0.23 eV above the valence-band top and 3.03 eV below the conduction-band bottom. (+4/+3) lies 0.94 eV above the valence-band top and 2.32 eV below the conduction-band bottom. (+3/+2) lies 2.26 eV above the valence-band top and 1.01 eV below the conduction-band bottom. (+2/+1) lies 2.58 eV above the valence-band top and 0.68 eV below the conduction-band bottom. (+1/0) isn't settled: at a charge of 0, a further electron may well be held like the one before it, but this method can't show by how much. It isn't known whether the defect can turn negative.", "Counting from the valence-band top, the study from r²SCAN+rVV10's energies, in the same gap, has (+5/+4) at 0.86 eV; (+4/+3) at 1.37 eV; (+3/+2) at 2.76 eV; (+2/+1) not settled; (+1/0) not settled. Not all of that study's levels are settled.", "At a charge of +3, with two unpaired electrons and 80% of the atoms' spin on one V, it has 7 O at 1.99 to 2.23 Å, and 4 O atoms have moved 0.6 to 0.8 Å off their sites. At a charge of +2, with three unpaired electrons and 43% of the atoms' spin on one V, it has 7 O at 1.99 to 2.24 Å, and 4 O atoms have moved 0.6 to 0.7 Å towards it. At a charge of +4, with one unpaired electron and 79% of the atoms' spin on one V, it has 7 O at 1.94 to 2.28 Å, and 4 O atoms have moved 0.7 to 0.8 Å towards it. At a charge of +1, with four unpaired electrons and 30% of the atoms' spin on one V, it has 7 O at 1.99 to 2.27 Å, and 4 O atoms have moved 0.6 to 0.7 Å towards it. At a charge of +5, it has 6 O at 1.83 to 2.07 Å, and 4 O atoms have moved 0.8 to 0.9 Å towards it.", "At a charge of +1, HSE06 leaves a force of 1.6 eV/Å, net of any in the perfect cell, on an atom, so that state might gain up to some tenths of an eV by relaxing.", "Where V has a partly filled d or f shell, its levels are less sure, since its structures and spins are r²SCAN's, and a hybrid too can misplace such a shell. That near the valence-band top, and at so high a charge, (+5/+4) may not lie in the gap at all, given the error of the correction for the cell's size. At a charge of +5 the correction for the cell's size is 2.6 eV. It takes the charge as a point, and hasn't been tested here at so high a charge, so what rests on that state is less sure than usual.", "The remaining notes are on the crystal's structure and ground state.", "The crystal lies 13 meV per atom above another structure of this formula, one from our own calculations in space group P4/n."]}, "run_times": {"this_property": ["Our DFT code, r²SCAN single point, 2 runs (14 atoms): 7 s (48 k-points) and 10 s (224 k-points) on 4 vCPUs.", "Our DFT code, r²SCAN single point with band energies (14 atoms, 48 k-points, bands at 97 k-points): 6 s on 16 vCPUs (AMD EPYC).", "Our DFT code, r²SCAN single point with band energies, 3 runs (14 atoms): from 6 s (48 k-points, bands at 8 k-points) to 9 s (48 k-points, bands at 31 k-points) on 4 vCPUs (Intel Xeon), summing to 23 s.", "Our DFT code, HSE06 single point with band energies (14 atoms, 64 k-points, bands at 3 k-points): 33 s on 16 vCPUs (AMD EPYC).", "Our DFT code, r²SCAN DFPT Γ-point phonons, permittivity and Born charges with their ground state (14 atoms, 100 k-points, further k-points of its own for the field's response): 23 s on 16 vCPUs (AMD EPYC).", "pydefect, finite-size charge corrections, 34 runs: 2 to 4 s each on 4 vCPUs, summing to 1.7 min.", "Its runs, timed or not, include those on the perfect crystal, and the semilocal search for the defect's structures."]}}